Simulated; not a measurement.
{"formula": "MnNi5Al4", "space_group": "P4/mmm", "property": "orbital make-up of the electronic states", "method": {"name": "r²SCAN, with Löwdin's projections of the states", "program": "our DFT code", "known_error": "In our tests on 61 crystals, our DFT code and VASP agreed within 0.05 eV on a centre and 1 point on a share nine times in ten, but another choice of orbitals often changes a share by 10 to 60% of itself, and typically moves a centre by 0.1 eV, or by 0.3 for an early metal's d and 0.7 for a metal's p."}, "notes": ["Our DFT code projects the states on free atoms' orbitals, made orthogonal by Löwdin's method, and our own script averages over energy, so counts and shares are approximate.", "A shell's centre is the mean energy of the middle 80% of its filled states, over all its element's atoms, and its marks are the means around their 10% and 90% points. Its count includes its share of the bonds, so a formally empty shell has one too.", "Energies are from the Fermi level, and states are counted down to −12 eV, or −17 for Al 3p. A shell may have gaps between its marks, so its centre is a mean and needn't be a level. Weight in a distant band can pull a mark far out, and the centre too.", "Densities of states are of both spins, and are converged to about 5%, except beside narrow peaks and in dips. Those at the Fermi level are averaged over about 0.1 eV, so beside a steep edge they take in its tail.", "The rest of the states lies in shells that aren't named, such as most elements' outer s, or in no orbital, as between the atoms. Most metals' empty p shells aren't projected on, so their neighbours' counts and shares take in part of that weight.", "The remaining notes are on the crystal's structure and ground state.", "r²SCAN can give a metal moments that are too large, or that the real one lacks, and can choose the wrong order."], "caution": "The crystal's structure or ground state is in some doubt; see the notes after the results.", "values": {"filled_shells": {"Mn 3d": {"electrons_per_atom": 5.6, "centre_eV": -3.0, "lower_mark_eV": -4.8, "upper_mark_eV": -1.3}, "Ni 3d": {"electrons_per_atom": 8.9, "centre_eV": -2.45, "lower_mark_eV": -4.1, "upper_mark_eV": -1.2}, "Al 3p": {"electrons_per_atom": 2.5, "centre_eV": -4.55, "lower_mark_eV": -8.4, "upper_mark_eV": -1.3}}, "states_at_the_fermi_level_per_eV_per_atom": 0.45, "mean_states_per_eV_per_atom_in_ranges_from_the_fermi_level": {"−1.5 to 0 eV": 0.52, "−0.3 to 0 eV": 0.47, "0 to 0.3 eV": 0.43, "0 to 1.5 eV": 0.37}, "shares_at_the_fermi_level_percent": {"Ni 3d": 58, "Al 3p": 21, "Mn 3d": 5, "the rest": 15}, "states_at_the_fermi_level_per_eV_per_atom_of_its_element": {"Mn 3d": 0.24, "Ni 3d": 0.53, "Al 3p": 0.24}}, "structure": {"cell": {"a": 2.87, "c": 14.404}, "sites": [["Mn", "1a", 0, 0, 0], ["Ni", "1d", 0.5, 0.5, 0.5], ["Ni", "2h", 0.5, 0.5, 0.1042], ["Ni", "2h", 0.5, 0.5, 0.3021], ["Al", "2g", 0, 0, 0.2025], ["Al", "2g", 0, 0, 0.401]], "relaxed_in": "r²SCAN", "starting_structure": "a calculated one from the Alexandria database"}, "ground_state": {"method": "r²SCAN", "program": "our DFT code", "energy_above_hull_meV_per_atom": 19, "magnetic_order": "ferromagnetic", "kind_of_order_is_decided_in_this_method": false}, "notes_on_the_results": {"notes": ["Within 1.5 eV of the Fermi level the density of states, per eV and atom and averaged over about 0.1 eV, is highest (0.89) at the lower end of that range. Within 1.5 eV of the Fermi level it is lowest (0.29) at −1.00 eV.", "The remaining notes are on the crystal's structure and ground state.", "The magnetic order is undecided, since the lowest states are too close to rank with confidence."]}, "run_times": {"this_property": ["Our DFT code, r²SCAN single point with density of states (10 atoms, 432 k-points, 2,645-point k-mesh for the density of states, spin-polarised): 35 s on 16 vCPUs (AMD EPYC)."]}}